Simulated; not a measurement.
{"formula": "ZrSe2", "space_group": "P-3m1", "property": "the electronic and static permittivities, Born charges and optical vibrations at Γ", "method": {"name": "the dielectric response, starting from the crystal as relaxed in PBEsol", "program": "our DFT code", "as_run": ["Our DFT code calculated the response to a field and the vibrations at Γ by perturbation theory in PBEsol, for the relaxed crystal. The k-mesh may be coarse for the vibrations. It wasn't refined further, since a small error in their forces would change the static permittivity by under 4%."], "in_general": "Perturbation theory gives the electronic permittivity and, except in most magnets, the Born charges. Where it can't take the ground state's functional, another stands in. Harmonic vibrations give the ions' part. Against measurements, r²SCAN's electronic permittivity was typically 5% off (HSE06's 2%), at worst 31% high or 66% low, and the top frequency 3%. Across 120 crystals, r²SCAN's static permittivity was typically 4% off below 20, and 21% above. Our DFT code gives the electrons' response and force constants. A repeat uses VASP. Our own scripts take slopes where runs give only forces or Berry phases, impose symmetry and sum rules, find the modes, and apply Gonze and Lee's formulas.", "caveats": ["In our tests r²SCAN's ε∞ was 7% above measurement in GaAs, but 29% in Cu₂O, whose band edge has d states."]}, "caution": "Some of these results are doubtful; see the notes after them.", "structure": {"cell": {"a": 3.729, "c": 6.139}, "sites": [["Zr", "1a", 0, 0, 0], ["Se", "2d", "1/3", "2/3", 0.2587]], "relaxed_in": "PBEsol", "starting_structure": "a calculated one from the Materials Project"}, "values": {"electronic_permittivity": null, "static_permittivity": null, "refractive_index": null, "birefringence": null, "lowest_optical_vibration_at_Γ_in_cm⁻¹": null, "highest_vibration_at_Γ_without_the_longitudinal_shift_in_cm⁻¹": null, "highest_vibration_at_Γ_with_the_longitudinal_shift_in_cm⁻¹": null}, "notes_on_the_results": {"notes": ["Our DFT code calculated the response to a field and the vibrations at Γ by perturbation theory in PBEsol, for the relaxed crystal. The k-mesh may be coarse for the vibrations. It wasn't refined further, since a small error in their forces would change the static permittivity by under 4%.", "This tool's values are printed only as calculated, and are too unsure to count as results. In PBEsol the gap is only 0.09 eV, which is under the limit that we set for relying on the response to a field.", "Electronic permittivity ε∞, with the ions held: 18.02 in the plane of a and b and 9.01 along c, with a mean of 15.02. Well below the gap and above the vibrations, the mean gives a refractive index of 3.875, and the birefringence is 1.244, with the lower index for a field along c. In PBEsol, whose gaps are usually too narrow, the least direct gap is only 1.02 eV, so the index and the figures that follow from it may be too large. In our tests r²SCAN's ε∞ was 7% above measurement in GaAs, but 29% in Cu₂O, whose band edge has d states.", "Born charges in e, as means over directions: Zr +5.86 (principal values +2.15, +7.72 and +7.72), Se −2.93 (principal values −3.86, −3.86 and −1.08).", "Static permittivity, with the ions free and the cell held: 80.9 in the plane of a and b and 9.89 along c, with a mean of 57.2. Of the 42.2 that the ions add to the mean, 41.9 comes from the vibration at 104 cm⁻¹ (kinetic energy 63% Zr and 37% Se). The polar vibrations' mean frequency, weighted by what each adds and taken over inverse squares, is 105 cm⁻¹.", "Optical vibrations at Γ, without the longitudinal shift, in cm⁻¹: 104* (×2), 144 (×2), 190, 247*. Those marked * are infrared-active. The lowest one's kinetic energy is 63% Zr and 37% Se, and the highest one's 63% Zr and 37% Se. With the field that a long polar wave brings, the highest frequency in any direction is 258 cm⁻¹."], "on_the_method": {"caveats": ["This tool's values are printed only as calculated, and are too unsure to count as results.", "In PBEsol, whose gaps are usually too narrow, the least direct gap is only 1.02 eV, so the index and the figures that follow from it may be too large."]}}, "run_times": {"this_calculation": ["Our DFT code, PBEsol DFPT Γ-point phonons, permittivity and Born charges with their ground state (3 atoms, 375 k-points, 2,187-point k-mesh for the density and further k-points of its own for the field's response): 1.7 min on 4 vCPUs (Intel Xeon)."]}}